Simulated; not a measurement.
{"formula": "VO2", "space_group": "Pnma", "property": "lattice thermal conductivity", "of": {"temperature_K": 300}, "method": {"name": "the phonons' Boltzmann equation with three-phonon, four-phonon and isotope scattering but none by spins, and wave-like tunnelling between branches, on forces from r²SCAN+U", "program": "The DFT code, phono3py 4.13 and FourPhonon 1.3, with our own scripts for the force constants", "known_error": "In our test of r²SCAN near 300 K on 44 crystals that are bonded in three dimensions, it lay typically 13% above single crystals' measured values and 50% above polycrystals', and one in ten was off by a factor of 2. None of those was a metal or a magnet, or held hydrogen."}, "notes": ["The conductivity is a mean over directions, for the perfect lattice as it is at 0 K, whether or not that survives to this temperature.", "The force constants were fitted to the forces in 118 randomly displaced supercells, with Born charges found by perturbation theory with PBEsol+U, on the crystal as relaxed in that, with a U of 2.4 eV on V.", "The forces are those of the ferromagnetic state that was calculated, at 0 K. Heat that the spins carry is left out, and so is their scattering of phonons. That scattering would lower the lattice's part, above all where the spins are disordered. In our test at 300 K, MnF₂, MnO and MnTe, and NiO and Fe₂O₃ with a U, came out at 0.7 to 1.4 times their measured conductivities, but Cr₂O₃ at 3.4 times.", "The strongest bonds set the cubic forces' share, which says little of a loosely held atom.", "The carriers' medians are weighted by the heat that each mode carries, and that of the free path needn't be the product of the other two. These medians follow whichever modes still carry the heat, so more scattering can raise them.", "The carriers' speed along a direction is only its part that way, and the figures that name no direction are of the mean.", "Branches are counted from the lowest at each wavevector.", "The phonons' mesh has 675 wavevectors, and a listed mode's share of the heat is that of all its equivalent wavevectors together. The modes nearest Γ also stand for the longer waves that the mesh misses, so their shares, and those of the lowest frequencies, depend on the mesh.", "Tunnelling between branches is in the conductivity, and is left out of the shares of the heat and of the medians.", "An element's sites are numbered in the order in which the structure lists them.", "The heat capacity and the diffusivity too are the vibrations' alone.", "Wavevectors q are in the reciprocal axes of the conventional cell.", "The remaining notes are on the crystal's structure and ground state.", "A real form can lie above another if it is made at high pressure or temperature. DFT can also misrank two forms, as r²SCAN puts rutile above anatase, and hcp Co above bcc.", "r²SCAN+U can choose the wrong magnetic order, or give one to a crystal that really has none.", "A U can give moments to a compound with one d electron that really has none, as it does the metal SrVO₃, and VO₂, whose ions really pair."], "caution": "The crystal's structure or ground state is in some doubt; see the notes after the results.", "values": {"conductivity_W_per_m_K": 12, "conductivity_by_axis_W_per_m_K": {"a": 11, "b": 18, "c": 7.7}, "isotopically_pure_conductivity_W_per_m_K": 12, "conductivity_in_100_nm_grains_W_per_m_K": 7.6, "conductivity_by_axis_within_one_100_nm_grain_W_per_m_K": {"a": 6.2, "b": 13, "c": 4.0}, "frequency_below_which_heat_is_carried_in_100_nm_grains_cm-1": {"50%": 124, "90%": 282}, "percent_of_heat_by_the_lowest_three_branches_in_100_nm_grains": 46, "lattice_thermal_diffusivity_mm2_per_s": 4.3, "isochoric_heat_capacity_MJ_per_m3_K": 2.8, "heat_carriers": {"median_free_path_nm": 47, "median_speed_km_per_s": 3.6, "median_lifetime_ps": 8.5, "percent_of_heat_capacity_that_carries_half_the_heat": 0.87}, "heat_carriers_along_the_best_direction": {"median_speed_km_per_s": 3.3, "median_lifetime_ps": 4.7, "percent_of_heat_capacity_that_carries_half_the_heat": 1.0}, "heat_carriers_along_the_worst_direction": {"median_speed_km_per_s": 2.8, "median_lifetime_ps": 21, "percent_of_heat_capacity_that_carries_half_the_heat": 0.19}, "frequency_below_which_heat_is_carried_cm-1": {"50%": 82, "90%": 239}, "percent_of_heat_by_frequency_cm-1": {"0 to 50": 29, "50 to 100": 29, "100 to 150": 17, "150 to 200": 10, "200 to 250": 5, "250 to 300": 4, "300 to 350": 1, "over 350": 4}, "percent_of_heat_by_branch": {"1": 26, "2": 18, "3": 12, "4": 18, "5": 8, "6": 2, "7 to 36": 15}, "modes_that_carry_the_most_heat": [{"branch": 1, "at": "q = (1/5, 0, 1/9)", "equivalent_wavevectors": 4, "frequency_cm-1": 32, "speed_km_per_s": 3.1, "lifetime_ps": 160, "percent_of_heat": 3.9}, {"branch": 3, "at": "q = (0, 0, 1/9)", "equivalent_wavevectors": 2, "frequency_cm-1": 44, "speed_km_per_s": 5.5, "lifetime_ps": 70, "percent_of_heat": 3.4}, {"branch": 1, "at": "q = (1/5, 1/15, 1/9)", "equivalent_wavevectors": 8, "frequency_cm-1": 45, "speed_km_per_s": 3.6, "lifetime_ps": 44, "percent_of_heat": 2.7}, {"branch": 4, "at": "q = (1/5, 0, 0)", "equivalent_wavevectors": 2, "frequency_cm-1": 63, "speed_km_per_s": 8.4, "lifetime_ps": 26, "percent_of_heat": 2.6}, {"branch": 1, "at": "q = (0, 1/15, 0)", "equivalent_wavevectors": 2, "frequency_cm-1": 28, "speed_km_per_s": 3.8, "lifetime_ps": 110, "percent_of_heat": 2.4}, {"branch": 4, "at": "q = (1/5, 1/15, 1/9)", "equivalent_wavevectors": 8, "frequency_cm-1": 105, "speed_km_per_s": 8.1, "lifetime_ps": 7.9, "percent_of_heat": 2.4}, {"branch": 1, "at": "q = (0, 1/15, 1/9)", "equivalent_wavevectors": 4, "frequency_cm-1": 42, "speed_km_per_s": 3.8, "lifetime_ps": 60, "percent_of_heat": 2.3}, {"branch": 4, "at": "q = (0, 1/15, 1/9)", "equivalent_wavevectors": 4, "frequency_cm-1": 79, "speed_km_per_s": 7.5, "lifetime_ps": 16, "percent_of_heat": 2.3}], "heat_capacity_weighted_anharmonic_linewidth_percent_of_frequency": 2.5, "cubic_forces_at_classical_thermal_displacements_percent_of_harmonic": 14, "four_phonon_percent_of_heat_carrying_phonons_scattering": 5, "tunnelling_percent_of_conductivity": 4}, "measured": ["Measured on VO2 (P21/c): thermal conductivity 3.5 W/(m K) (polycrystal, 99% dense, 295 K, laser flash)."], "structure": {"cell": {"a": 9.178, "b": 3.014, "c": 4.659}, "sites": [["V", "4c", 0.1357, 0.25, 0.0287], ["O", "4c", 0.2747, 0.25, 0.714], ["O", "4c", 0.4623, 0.25, 0.3032]], "relaxed_in": "r²SCAN+U (U = 1 eV on V)", "starting_structure": "a calculated one from the Alexandria database"}, "ground_state": {"method": "r²SCAN+U", "program": "dft", "energy_above_hull_meV_per_atom": 55, "magnetic_order": "ferromagnetic"}, "notes_on_the_results": {"notes": ["The conductivity would be 6% higher without four-phonon scattering, and 1% lower in the relaxation-time approximation.", "Our own correction for the longest sound waves, which phono3py's mesh samples poorly, gives 15% of the conductivity.", "The grains' walls are taken to scatter every phonon. The conductivity in grains includes 0.43 W/(m K) of tunnelling, which was calculated again with the walls' scattering added to the modes' widths. The values by axis within one grain include tunnelling.", "Tunnelling isn't calculated again for the mean values without four-phonon scattering and with one isotope of each element, but is held at 0.43 W/(m K).", "By the fitted force constants, the lowest optical mode at Γ is 58 cm⁻¹, moving the atoms mostly along c, with 54% of its kinetic energy on V and 46% on O (39% on O1); and the lowest mode of the waves that double the cell, at q = (1/2, 0, 0), is 52 cm⁻¹, moving the atoms mostly along c, with 59% of its kinetic energy on V and 41% on O (28% on O1 and 13% on O2). A mode can be low because its atoms are heavy, so these shares needn't show which atom is held most loosely.", "A separate calculation of its harmonic spectrum, by frozen waves, found no imaginary mode at its own wavevectors.", "The remaining notes are on the crystal's structure and ground state.", "The crystal lies 55 meV per atom above another structure of this formula, one from our own calculations in space group P2_1/c.", "Another structure of this formula, a measured one (COD 3000344) in space group P2_1/c, lies 46 meV per atom below the crystal."]}, "run_times": {"this_property": ["Drawing of randomly displaced supercells: 2 s on 4 vCPUs (Intel Xeon).", "r²SCAN+U single point, 122 runs (spin-polarised): from 15 s (36 atoms, 16 k-points) to 76 s (60 atoms, 16 k-points) on 16 vCPUs (AMD EPYC), summing to 64 min.", "PBEsol+U single point, 6 runs (12 atoms, spin-polarised): from 5 s (36 k-points, light settings) to 21 s (288 k-points) on 4 vCPUs (AMD EPYC), summing to 65 s.", "PBEsol+U search for the lowest filling of the orbitals, 2 runs (12 atoms, 30 k-points, spin-polarised, light settings): 3 to 22 s each on 4 vCPUs (AMD EPYC).", "PBEsol+U relaxation (12 atoms, 168 k-points, spin-polarised, 7 steps): 14 s on 16 vCPUs (AMD EPYC).", "PBEsol+U single point with band energies (12 atoms, 288 k-points, bands at 180 k-points, spin-polarised): 11 s on 16 vCPUs (AMD EPYC).", "PBEsol+U single point with band energies, 2 runs (12 atoms, 288 k-points, spin-polarised): 18 s (bands at 15 k-points) and 23 s (bands at 44 k-points) on 4 vCPUs (AMD EPYC).", "PBEsol+U DFPT permittivity and Born charges with their ground state (12 atoms, 180 k-points, further k-points of its own for the field's response, spin-polarised): 31 s on 16 vCPUs (AMD EPYC).", "phono3py and FourPhonon, phonon Boltzmann transport with three-phonon scattering and randomly sampled four-phonon processes, after a fit of force constants to given forces (12 atoms, 675 three-phonon q-points): 2.7 min on 16 vCPUs (AMD EPYC).", "Together these used 18 vCPU-hours."]}}